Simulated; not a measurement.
{"formula": "Fe3Pd4Cu", "space_group": "P4/mmm", "property": "magnetic moments under pressure", "method": {"name": "r²SCAN, from cells of slightly less and more volume with the shape and atoms relaxed, at 0 K", "program": "dft", "known_error": "In our tests of r²SCAN on three strongly magnetic metals, the net moment's fall with pressure was within 12% of the measured one in two of them, but three times too small in YFe₂, and in 29 crystals whose d ln m/d ln V was 1 or more, another meta-GGA found no magnetic order in half, and typically differed by a factor of two in the rest."}, "notes": ["The remaining notes are on the crystal's structure and ground state.", "r²SCAN puts the magnetic metals Cr, Fe and Co too low in energy beside many of their compounds, so one that has been made can seem unstable, most of all where that element is among its competing phases.", "r²SCAN can give a metal moments that are too large, or that the real one lacks, and can choose the wrong order."], "structure": {"cell": {"a": 2.73, "c": 14.589}, "sites": [["Fe", "1a", 0, 0, 0], ["Fe", "2g", 0, 0, 0.2535], ["Pd", "2h", 0.5, 0.5, 0.1265], ["Pd", "2h", 0.5, 0.5, 0.3772], ["Cu", "1b", 0, 0, 0.5]], "relaxed_in": "r²SCAN", "starting_structure": "a calculated one, made by putting other elements into a structure from the Materials Project or the Crystallography Open Database and relaxing it with the learned potential PET-OMat"}, "values": {"log_moment_slope_with_log_volume": 0.26, "hydrostatic_bulk_modulus_GPa": 178}, "ground_state": {"method": "r²SCAN", "program": "dft", "energy_above_hull_meV_per_atom": 22, "magnetic_order": "ferromagnetic"}, "notes_on_the_results": {"notes": ["With 2% less and more volume (steps of 0.02 in ln V), and the shape and atoms relaxed, in the same magnetic order, the pressure changes by +3.74 and −3.38 GPa, which is a bulk modulus of 178 GPa. Each 1% of volume changes a by 0.35% and c by 0.30%.", "The integral of the spin density's size, which is 1.49 μB per atom, changes by −0.54% when squeezed and by +0.49% when stretched, so d ln m/d ln V is 0.26. The net moment changes by −0.051 and +0.046 μB per formula unit."]}, "run_times": {"this_property": ["r²SCAN relaxation in a fixed cell, 7 runs (8 atoms, 784 k-points, spin-polarised): from 15 s (1 step) to 24 s (3 steps) on 16 vCPUs (AMD EPYC), summing to 2.3 min."]}}